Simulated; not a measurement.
{"formula": "Ca3In2Si3O12", "space_group": "Ia-3d", "property": "electronic permittivity and Born charges", "method": {"name": "HSE06 perturbation theory, with the ions held, on the structure from r²SCAN", "program": "dft", "known_error": "In our tests of HSE06 on 19 crystals without moments, the electronic permittivity was typically 2% from the measured one, and at worst 35% too low."}, "notes": ["The indices and the reflectance, at normal incidence, hold well below the gap and above the vibrations, and the polarisability is by Clausius and Mossotti's relation.", "Tensors have x along a and y in the plane of a and b, and a Born tensor is that of the atom at its site's listed position, with a row for each direction of the field.", "The structure's stability wasn't tested in HSE06.", "The remaining notes are on the crystal's structure and ground state.", "The gap in r²SCAN is typically 20 to 30% too narrow, by our tests."], "structure": {"cell": {"a": 12.331}, "sites": [["Ca", "24c", 0.125, 0, 0.25], ["In", "16a", 0, 0, 0], ["Si", "24d", 0.375, 0, 0.25], ["O", "96h", 0.0404, 0.0528, 0.6611]], "relaxed_in": "r²SCAN", "starting_structure": "a calculated one from the Materials Project"}, "values": {"electronic_permittivity": 3.12, "refractive_index": 1.77, "principal_refractive_indices": [1.767, 1.767, 1.767], "birefringence": 0.0, "reflectance_below_the_gap": 0.077, "electronic_polarisability_Å3_per_formula_unit": 23.2, "electronic_permittivity_tensor": [[3.12, 0, 0], [0, 3.12, 0], [0, 0, 3.12]], "born_charges_e": [{"site": "Ca", "mean": 2.42, "tensor": [[2.64, 0, 0], [0, 2.31, 0.2], [0, 0.2, 2.31]]}, {"site": "In", "mean": 3.36, "tensor": [[3.36, -0.27, -0.11], [-0.11, 3.36, -0.27], [-0.27, -0.11, 3.36]]}, {"site": "Si", "mean": 3.23, "tensor": [[3.53, 0, 0], [0, 3.08, -0.32], [0, 0.32, 3.08]]}, {"site": "O", "mean": -1.97, "tensor": [[-1.95, 0.13, -0.36], [0.16, -1.67, 0.11], [-0.49, 0.25, -2.3]]}]}, "measured": ["Measured: refractive index 1.775 (at 589 nm)."], "ground_state": {"method": "r²SCAN", "program": "dft", "energy_above_hull_meV_per_atom": 0, "magnetic_order": "none"}, "run_times": {"this_property": ["HSE06 single point (80 atoms, 2×2×2 k-mesh): 72 s on 16 vCPUs (Intel Xeon).", "HSE06 DFPT permittivity and Born charges with their ground state (80 atoms, 2×2×2 k-mesh, further k-points of its own for the field's response): 3.5 min on 32 vCPUs (Intel Xeon).", "Together these used 2.2 vCPU-hours."]}}